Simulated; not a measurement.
{"formula": "CaMg2As2", "space_group": "P-3m1", "property": "point defect", "of": {"defect": "Ca vacancy"}, "method": {"name": "HSE06 supercell at one k-point, with the atoms held where r²SCAN left them after a search in PBEsol, and corrected for its size", "program": "VASP 6.6.1, with our DFT code for the band gap and the permittivities, and pydefect 0.10.1 for the correction"}, "notes": ["Charges from +2 to −2 were calculated, in a supercell of 50 atoms whose images lie 10.4 Å apart. There, at one mean-value k-point, away from Γ, VASP relaxed 16 defect structures with PBEsol, and then, with r²SCAN, the best at each charge that the defect held. A relaxation stops, often at its first step in the second functional, once it is predicted to gain under 4 meV more in the first or 8 meV in the second, and that gain is counted. One that runs out of steps may have up to 50 meV left. The size correction (after Kumagai and Oba) uses a static permittivity of 13.2 to 15.6 by axis.", "At a charge of 0 or above, the vacancy's holes can bond the anions around it in many ways. So further starting structures brought those anions together, or moved one towards the empty site. The most promising new structures, if any, were also relaxed in r²SCAN, and count where it finds them clearly lower. A still lower one isn't ruled out.", "A shallow level's depth isn't the hybrid's own, since the model takes its mass and permittivity from the study in r²SCAN.", "The remaining notes are on the crystal's structure and ground state.", "The gap in r²SCAN is typically 20 to 30% too narrow, by our tests."], "caution": "Some of these results are doubtful; see the notes after them.", "structure": {"cell": {"a": 4.347, "c": 7.117}, "sites": [["Ca", "1a", 0, 0, 0], ["Mg", "2d", "1/3", "2/3", 0.3662], ["As", "2d", "1/3", "2/3", 0.7492]], "relaxed_in": "r²SCAN", "starting_structure": "a measured one from the Crystallography Open Database"}, "values": {"host_band_gap_eV": 1.91, "stable_charges": [0, -1, -2], "transition_levels": [{"charges": "0/-1", "above_valence_band_eV": 0.03, "below_conduction_band_eV": 1.88, "kind": "shallow acceptor"}, {"charges": "-1/-2", "above_valence_band_eV": 0.11, "below_conduction_band_eV": 1.8, "kind": "shallow acceptor"}]}, "ground_state": {"method": "r²SCAN", "program": "our DFT code", "energy_above_hull_meV_per_atom": 0, "magnetic_order": "none"}, "notes_on_the_results": {"notes": ["VASP then ran HSE06 on two of the defect's structures and on the perfect cell, with the atoms held. Those are the states that were stable in r²SCAN or might become so, and the hybrid hasn't tested any other charge. The valence-band top is the perfect cell's highest level, moved by r²SCAN's step from its k-point to the true top, and the gap of 1.9 eV is HSE06's by our DFT code.", "As the Fermi level rises through the gap, the defect's charge goes from 0 to −1, then −2. (0/−1) is shallow: no deeper state of its hole was found, and a hydrogen-like model with a calculated band mass of 0.38 free-electron masses binds it by roughly 0.026 eV. (−1/−2) is shallow: no deeper state of its hole was found, and a hydrogen-like model with a calculated band mass of 0.38 free-electron masses binds it by roughly 0.11 eV. No positive state was found to be stable in the gap.", "Counting from the valence-band top, the study from r²SCAN's energies, in the same gap, has (0/−1) shallow, about 0.026 eV from the valence-band top by a hydrogen-like model; (−1/−2) shallow, about 0.11 eV from the valence-band top by a hydrogen-like model.", "At a charge of −2, its 6 nearest As (at first 3.08 Å away) move about 0.1 Å outwards, and its 6 nearest Mg (at first 3.62 Å away) move about 0.15 Å inwards.", "In HSE06 some of the charge is in a band at a charge of −1, so that state is left out.", "These further numbers aren't settled. A state at a charge of −1 isn't counted, since some of the charge is in a band. If it is counted, then by HSE06's own states, at −1 and −2, (−1/−2) lies 0.28 eV above the valence-band top. The energy of so spread a hole depends on the cell. At its one k-point, the perfect crystal's highest filled level lies 0.21 eV below the valence-band top, and the hole gains up to 0.11 eV by exchange with itself."], "on_the_method": {"known_error": "This sort of defect wasn't checked systematically, but donors' levels deeper than 0.1 eV were 0.3 eV from measured ones on average, and anion vacancies' 0.5 eV."}}, "run_times": {"this_property": ["Our DFT code, r²SCAN single point (5 atoms, 108 k-points): 4 s on 4 vCPUs (AMD EPYC).", "Our DFT code, HSE06 single point with band energies (5 atoms, 108 k-points, bands at 2 k-points): 23 s on 16 vCPUs (AMD EPYC).", "Our DFT code, r²SCAN single point with band energies (5 atoms, 196 k-points, bands at 4 k-points): 5 s on 4 vCPUs (AMD EPYC).", "Our DFT code, r²SCAN DFPT Γ-point phonons, permittivity and Born charges with their ground state (5 atoms, 144 k-points, 405-point k-mesh for the density and further k-points of its own for the field's response): 19 s on 16 vCPUs (AMD EPYC).", "pydefect, finite-size charge corrections, 16 runs: 1 to 3 s each on 4 vCPUs, summing to 33 s.", "Its runs, timed or not, include those on the perfect crystal, and the semilocal search for the defect's structures."]}}